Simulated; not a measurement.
{"formula": "Y6CSe5", "space_group": "C2/m", "property": "band gap", "method": {"name": "HSE06, without phonons or spin–orbit coupling", "program": "dft", "known_error": "In our tests HSE06 closed several narrow gaps, of up to 0.3 eV, and an optical one of 0.75 eV. A zero can also be false where the real crystal has a lower symmetry."}, "notes": ["The calculation keeps the crystal's symmetry, so it could miss a gap that needs orbitals or charges to order, or atoms to pair."], "values": {"band_gap_eV": 0.0}, "structure": {"cell": {"a": 6.963, "b": 12.036, "c": 6.937, "beta": 109.43}, "sites": [["Y", "4i", 0.2202, 0, 0.773], ["Y", "8j", 0.2221, 0.1483, 0.2228], ["C", "2a", 0, 0, 0], ["Se", "2d", 0, 0.5, 0.5], ["Se", "4g", 0, 0.3343, 0], ["Se", "4h", 0, 0.1743, 0.5]], "relaxed_in": "r²SCAN", "starting_structure": "a guess, made by putting other elements into another crystal's structure, and relaxing or resizing it with learned potentials"}, "ground_state": {"method": "r²SCAN", "program": "dft", "energy_above_hull_meV_per_atom": 0, "band_gap_eV": 0.0, "magnetic_order": "none"}, "run_times": {"this_property": ["HSE06 single point with band energies (12 atoms, 4×4×4 k-mesh, bands at 8 k-points): 38 s on 16 vCPUs (AMD EPYC)."]}}